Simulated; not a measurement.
{"formula": "PtAu2F8", "space_group": "P2_1/c", "property": "relaxed structure and formation energy", "method": {"name": "r²SCAN", "program": "our DFT code", "known_error": "On oxides and halides in our tests, it missed measured formation enthalpies by 0.07 eV per atom and volumes by 1% on average. Its competing phases and elements may have used any of our builds. Put on one zero, their energies agreed within 0.13 meV per atom in nine of ten, but about one magnetic run in fifty ended in another state."}, "notes": ["The values with spin–orbit coupling rest on a further run, with no atom moved and the spins started along c. All the others leave it out. In our tests on six compounds, our DFT code and VASP differed by 0.01 eV per atom on average in the coupling's effect on the formation energy.", "The hull is built from a list of measured and predicted phases of these elements, in the same method. Most of those were relaxed by a learned potential and then loosely by DFT, which in a few left the potential's cell as it was.", "In our tests the cohesive energies of 22 transition metals missed by 0.4 eV per atom on average, and a compound carries its elements' errors in proportion.", "A label such as F1 counts that element's sites, in the structure's order.", "The formation energy is relative to fcc Pt, fcc Au and F₂ molecules.", "Our list of phases has no other structure of this formula, so none was compared.", "With spin–orbit coupling a gap in r²SCAN is usually too narrow, so it needn't be nearer the real one than the gap without.", "r²SCAN can choose the wrong magnetic order, or give one to a crystal that really has none."], "caution": "Some of these results are doubtful; see the notes after them.", "values": {"formation_energy_eV_per_atom": -1.182, "energy_above_hull_meV_per_atom": 56, "cohesive_energy_eV_per_atom": 2.96, "band_gap_eV": 0.73, "gap_is_direct": false, "least_direct_gap_eV": 1.1, "density_g_per_cm3": 8.19, "volume_Å3_per_atom": 13.67, "magnetic_order": "ferromagnetic", "kind_of_order_is_decided_in_this_method": true, "net_moment_μB_per_formula_unit": 2.0, "formation_energy_with_spin_orbit_eV_per_atom": -1.198, "band_gap_with_spin_orbit_eV": 0.6, "dimensions_of_bonding": 3, "is_polar": false, "nearest_neighbours_Å": {"Pt–F": 1.95, "Au–F": 2.0}, "neighbours": {"Pt": "6 F (4 at 1.95 and 2 at 1.96 Å) [PtF₆ octahedron, angles 85 to 95°]", "Au": "6 F at 2.00 to 2.66 Å [1 more F at 3.04 Å]", "F1": "1 Pt at 1.96 Å and 1 Au at 2.12 Å (Pt–F–Au 134°)", "F2": "1 Pt at 1.95 Å and 1 Au at 2.31 Å (Pt–F–Au 128°)", "F3": "3 Au (1 at 2.00, 1 at 2.57 and 1 at 2.66 Å)", "F4": "1 Pt at 1.95 Å and 1 Au at 2.24 Å (Pt–F–Au 120°)"}, "shortest_distances_of_other_pairs_Å": {"Pt–Au": 3.63, "Au–Au": 3.86}, "lowest_mixture_of_other_formulas": [{"formula": "PtAuF6", "space_group": "P-1", "share_of_atoms": 0.727, "formation_energy_eV_per_atom": -1.314, "structure_is_by_analogy": true}, {"formula": "Au3F8", "space_group": "P2_1/c", "share_of_atoms": 0.25, "formation_energy_eV_per_atom": -1.132, "structure_is_from": "the Materials Project"}, {"formula": "Au", "share_of_atoms": 0.023}], "energy_above_that_mixture_meV_per_atom": 56}, "structure": {"cell": {"a": 4.736, "b": 11.649, "c": 7.131, "beta": 130.16}, "sites": [["Pt", "2a", 0, 0, 0], ["Au", "4e", 0.2643, 0.187, 0.5204], ["F", "4e", 0.0868, 0.5992, 0.3199], ["F", "4e", 0.0838, 0.1292, 0.8664], ["F", "4e", 0.4235, 0.7271, 0.1622], ["F", "4e", 0.5168, 0.5165, 0.794]], "relaxed_in": "r²SCAN", "before_relaxation": {"source": "a guess, made by putting other elements into another crystal's structure, and relaxing or resizing it with learned potentials", "space_group": "P2_1/c", "cell": {"a": 5.022, "b": 11.422, "c": 7.192, "beta": 130.32}, "sites": [["Pt", "2a", 0, 0, 0], ["Au", "4e", 0.2838, 0.1888, 0.5313], ["F", "4e", 0.0555, 0.5975, 0.3], ["F", "4e", 0.0826, 0.1353, 0.8731], ["F", "4e", 0.418, 0.7273, 0.1516], ["F", "4e", 0.4974, 0.5214, 0.7811]]}}, "notes_on_the_results": {"notes": ["DFT reaches this structure both by itself and after a learned potential has taken the relaxation's first steps. No distortion of lower symmetry was looked for, except any that an order of spins or orbitals brings, so the crystal may be unstable against one.", "Through its 6 F, Pt shares corners with 6 Au. Through its 6 F, Au shares corners with 3 Pt and 6 Au (Au–F–Au 115 to 130°).", "The band gap runs from the top of the valence bands at a point near k = (0.18, 0, −0.13) in the majority spin to the bottom of the conduction bands at the zone-boundary point k = (0.5, 0, 0) in the other. The least direct gap within one spin lies at a point near k = (0.48, 0, −0.94). Here k is in the reciprocal axes of the conventional cell.", "Without a U, the gap in r²SCAN of a compound with moments on an open d shell can be several times too narrow."]}, "run_times": {"relaxation_and_ground_state": ["The learned potential PET-MAD, first guess at the structure, which DFT may not use (22 atoms): 14 s on 4 vCPUs (Intel Xeon).", "Our DFT code, r²SCAN single point, 3 runs (22 atoms): from 12 s (48 k-points, light settings) to 25 s (30 k-points, spin-polarised) on 4 vCPUs (AMD EPYC), summing to 60 s.", "Our DFT code, r²SCAN single point, 22 runs (spin-polarised): from 7 s (22 atoms, 48 k-points, light settings) to 33 s (22 atoms, 120 k-points) on 16 vCPUs, summing to 6.2 min.", "Our DFT code, r²SCAN relaxation, 3 runs (22 atoms, spin-polarised): from 10 s (30 k-points, 2 steps) to 26 s (60 k-points, 7 steps) on 16 vCPUs, summing to 56 s.", "Our DFT code, r²SCAN single point with band energies, 4 runs (22 atoms, spin-polarised): from 11 s (48 k-points, bands at 22 k-points) to 36 s (120 k-points, bands at 150 k-points) on 16 vCPUs (AMD EPYC), summing to 90 s.", "Our DFT code, r²SCAN+SOC single point with band energies, 2 runs (22 atoms, 48 k-points): 44 s (bands at 22 k-points) and 45 s (with a search for the band edges over many further k-points) on 16 vCPUs (AMD EPYC).", "Together these used 2.8 vCPU-hours."]}}